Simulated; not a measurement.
{"formula": "Li2SbAsS4", "space_group": "Imma", "property": "refractive index and optical absorption", "method": {"name": "r²SCAN by independent particles, moved to HSE06's gap, without excitons, local fields, phonons or spin–orbit coupling", "program": "dft", "known_error": "In our tests on 54 crystals with direct gaps over 1.2 eV, it missed the refractive index measured below the gap by 3% on average, while Abbe numbers were about a quarter too high, and absorption near the edge was often only half the measured."}, "notes": ["If p, d or f levels of Sb form a band edge, spin–orbit coupling mixes them, which can brighten a weak or forbidden transition, though not one that parity forbids.", "The onsets share the error of HSE06's gap. In our tests on 150 semiconductors to which it gave 1 to 4 eV, HSE06 missed the measured gap by 0.3 eV on average, and was up to about 1 eV too narrow in ionic ones.", "Coordinates of k are in the reciprocal axes of the conventional cell.", "The remaining notes are on the crystal's structure and ground state.", "The gap in r²SCAN is typically 20 to 30% too narrow, by our tests."], "caution": "Some of these results are doubtful; see the notes after them.", "structure": {"cell": {"a": 7.501, "b": 7.644, "c": 10.695}, "sites": [["Li", "4a", 0, 0, 0], ["Li", "4c", 0.25, 0.25, 0.25], ["Sb", "4b", 0, 0, 0.5], ["As", "4d", 0.25, 0.25, 0.75], ["S", "8h", 0, 0.0114, 0.7547], ["S", "8i", 0.241, 0.25, 0.9945]], "relaxed_in": "r²SCAN", "starting_structure": "a calculated one from the Alexandria database"}, "values": {"refractive_index_at_long_wavelengths": 3.38, "electronic_permittivity": 11.4, "refractive_index_at_589_nm": 4.29, "refractive_index_at_589_nm_by_polarisation": {"along a": 4.34, "along b": 4.24, "along c": 4.29}, "birefringence_at_long_wavelengths": 0.091, "birefringence_at_589_nm": 0.104, "abbe_number": null, "onset_of_direct_absorption_at_1_per_μm_eV": 2.06, "onset_above_band_gap_eV": 0.41, "onset_of_direct_absorption_at_10_per_μm_eV": 2.46, "direct_absorption_at_589_nm_per_μm": 4.7, "efficiency_of_an_ideal_solar_cell_0.5_μm_thick_by_direct_absorption_percent": 16.3}, "ground_state": {"method": "r²SCAN", "program": "dft", "energy_above_hull_meV_per_atom": 93, "magnetic_order": "none"}, "notes_on_the_results": {"notes": ["Every transition is moved up by 0.37 eV, which makes the least direct gap 2.06 eV, as in HSE06. The band gap in HSE06 is 1.65 eV, and without phonons nothing is absorbed between the two.", "The transition across r²SCAN's least direct gap, at a point near k = (0.39, 0, 0.37), is weak: its Kane energy 2|p|²/m is 0.61 eV, as a mean over polarisations (1.2 along a, 0.00 along b and 0.65 along c). The first transition at that point whose mean Kane energy is 1 eV or more lies 1.02 eV higher.", "Up to 9 eV, the mean ε₂, smoothed by 0.1 eV, has a peak of 23 at 3.7 eV.", "Light of 589 nm lies above the direct gap, so the index there is the real part of a complex one, which we haven't tested and which can change fast with the wavelength. The mean index rises by 0.5842 from 656 to 486 nm, for an Abbe number of 5.6, which doesn't count, since the crystal absorbs at or near those wavelengths.", "Sunlight (AM1.5G) offers 23.9 mA/cm² above the band gap of 1.65 eV, of which a film 500 nm thick on a mirror, with no reflection at its front, absorbs 13.2 by direct transitions. With only the radiative loss of a perfect absorber with that gap, a film's efficiency would be 16.3%. With so indirect a gap a real film also absorbs with a phonon's help, as silicon does, and could be far more efficient."]}, "run_times": {"this_property": ["HSE06 single point with band energies (16 atoms, 48 k-points, bands at 10 k-points): 20 s on 16 vCPUs (Intel Xeon).", "r²SCAN single point with independent-particle optics (16 atoms, 72 k-points, 36-point k-mesh for the optics, 120 bands, k·p interpolation between the k-points): 43 s on 4 vCPUs (Intel Xeon).", "r²SCAN single point with independent-particle optics (16 atoms, 72 k-points, 1 k-point for the optics, 26 empty bands): 19 s on 4 vCPUs (Intel Xeon).", "Together these used 9.5 vCPU-minutes."]}}